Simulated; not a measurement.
{"formula": "Ca5MgZn", "space_group": "P4/mmm", "property": "orbital make-up of the electronic states", "method": {"name": "r²SCAN, with Löwdin's projections of the states", "program": "our DFT code", "known_error": "In our tests on 61 crystals, our DFT code and VASP agreed within 0.05 eV on a centre and 1 point on a share nine times in ten, but another choice of orbitals often changes a share by 10 to 60% of itself, and typically moves a centre by 0.1 eV, or by 0.3 for an early metal's d and 0.7 for a metal's p."}, "notes": ["Our DFT code projects the states on free atoms' orbitals, made orthogonal by Löwdin's method, and our own script averages over energy, so counts and shares are approximate.", "The remaining notes are on the crystal's structure and ground state.", "r²SCAN can give a metal moments that are too large, or that the real one lacks, and can choose the wrong order."], "caution": "Some of these results are doubtful; see the notes after them.", "values": {"filled_shells": null, "shares_at_the_fermi_level_percent": null}, "structure": {"cell": {"a": 5.185, "c": 9.057}, "sites": [["Ca", "1a", 0, 0, 0], ["Ca", "4i", 0, 0.5, 0.3043], ["Mg", "1c", 0.5, 0.5, 0], ["Zn", "1b", 0, 0, 0.5]], "relaxed_in": "r²SCAN", "starting_structure": "a calculated one from the Alexandria database"}, "ground_state": {"method": "r²SCAN", "program": "our DFT code", "energy_above_hull_meV_per_atom": 68, "magnetic_order": "ferromagnetic"}, "notes_on_the_results": {"notes": ["A run for this analysis departs from the ground state's: a moment differs by 0.95 μB. So one of the two isn't converged, or they are in different states. For that reason its figures, which follow, don't count as the crystal's values. Filled states per atom, of the shells that this analysis covers, with their centre, and in brackets their mean energies around the 10% and the 90% mark: Zn 3d, 10.0 electrons at −7.14 eV (−7.17 to −7.09). Energies are from the Fermi level, and states are counted down to −17 eV. A shell may have gaps between its marks, and a little weight in a distant band can pull either one far out.", "A run for this analysis departs from the ground state's: a moment differs by 0.95 μB. So one of the two isn't converged, or they are in different states. For that reason its figures, which follow, don't count as the crystal's values. States at the Fermi level, per eV and per atom of each element: Ca 3d 0.573 and Zn 3d 0.002. So the states there are 63% Ca 3d and 37% in other orbitals. The d shell of Ca is wide enough to take in part of its neighbours' states, so its share can be too high. All the states, of both spins, per eV and atom: 0.654 at the Fermi level. Below it they average 1.127 over 0.3 eV and 0.658 over 1.5 eV, and above it 0.943 and 0.970. Averaged over about 0.1 eV, the curve that gives those means has 1.090 at its own Fermi level, so the figures at the Fermi level depend much on how the states are smeared and sampled. Within 1.5 eV of the Fermi level, and averaged over about 0.1 eV, that density is highest (1.35) at +1.35 eV. It is lowest (0.39) at −1.45 eV."]}, "run_times": {"this_property": ["Our DFT code, r²SCAN single point with density of states, 8 runs (7 atoms, 1,352-point k-mesh for the density of states, spin-polarised): from 28 s (196 k-points) to 71 s (726 k-points) on 16 vCPUs (AMD EPYC), summing to 6.1 min.", "Of these, the runs added for the analysis of the shells (methods run: r²SCAN) used 45 vCPU-minutes.", "Of these, the runs added for the analysis of the Fermi level (methods run: r²SCAN) used 53 vCPU-minutes.", "A calculation may also rest on runs that weren't added for it."]}}